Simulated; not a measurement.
{"formula": "La2IrAgGa", "space_group": "P2_1/m", "property": "relaxed structure and formation energy", "method": {"name": "r²SCAN", "program": "dft", "known_error": "On alloys and other crystals with few anions or none in our tests, it missed measured formation enthalpies by 0.05 eV per atom and volumes by 1.5% on average. Its competing phases and elements may have used any of our builds. Put on one zero, their energies agreed within 0.13 meV per atom in nine of ten, but about one magnetic run in fifty ended in another state."}, "notes": ["A learned potential took the relaxation's first steps, and DFT finished it. No distortion of lower symmetry was looked for, except any that an order of spins or orbitals brings, so the crystal may be unstable against one.", "The values with spin–orbit coupling rest on a further run, with no atom moved. All the others leave it out.", "The hull is built from a list of measured and predicted phases of these elements, in the same method. Most of those were relaxed by a learned potential and then loosely by DFT, which in a few left the potential's cell as it was.", "In our tests the cohesive energies of 22 transition metals missed by 0.4 eV per atom on average, and a compound carries its elements' errors in proportion.", "The states at the Fermi level are averaged over about 0.1 eV.", "A label such as La1 counts that element's sites, in the structure's order.", "The formation energy is relative to double hcp La, fcc Ir, fcc Ag and α-Ga.", "Our list of phases has no other structure of this formula, so none was compared."], "structure": {"cell": {"a": 7.554, "b": 4.511, "c": 7.782, "beta": 110.62}, "sites": [["La", "2e", 0.1313, 0.25, 0.3479], ["La", "2e", 0.2777, 0.25, 0.9524], ["Ir", "2e", 0.8713, 0.25, 0.8987], ["Ag", "2e", 0.6561, 0.25, 0.3472], ["Ga", "2e", 0.5444, 0.25, 0.6721]], "relaxed_in": "r²SCAN", "before_relaxation": {"source": "a calculated one from the Alexandria database", "space_group": "P2_1/m", "cell": {"a": 7.598, "b": 4.513, "c": 7.814, "beta": 110.42}, "sites": [["La", "2e", 0.1304, 0.25, 0.3482], ["La", "2e", 0.2787, 0.25, 0.9538], ["Ir", "2e", 0.8727, 0.25, 0.8995], ["Ag", "2e", 0.6614, 0.25, 0.344], ["Ga", "2e", 0.5448, 0.25, 0.6708]]}}, "values": {"formation_energy_eV_per_atom": -0.599, "energy_above_hull_meV_per_atom": 75, "cohesive_energy_eV_per_atom": 4.74, "band_gap_eV": 0.0, "states_at_fermi_level_per_eV_per_atom": 0.72, "unenhanced_sommerfeld_coefficient_mJ_per_K2_per_mol_of_atoms": 1.71, "density_g_per_cm3": 8.67, "volume_Å3_per_atom": 24.82, "magnetic_order": "none", "formation_energy_with_spin_orbit_eV_per_atom": -0.592, "band_gap_with_spin_orbit_eV": 0.0, "states_at_fermi_level_with_spin_orbit_per_eV_per_atom": 0.7, "dimensions_of_bonding": 3, "is_polar": false, "nearest_neighbours_Å": {"Ir–Ga": 2.48, "Ag–Ga": 2.69, "La–Ir": 2.94}, "neighbours": {"La1": "3 Ir (2 at 2.96 and 1 at 3.35 Å), 3 Ga (1 at 3.25 and 2 at 3.37 Å), 3 Ag (2 at 3.26 and 1 at 3.59 Å) and 3 La (1 at 3.62 and 2 at 3.87 Å)", "La2": "3 Ir (2 at 2.94 and 1 at 2.95 Å), 3 Ag (1 at 3.38 and 2 at 3.40 Å), 3 Ga (1 at 3.45 and 2 at 3.56 Å) and 5 La (1 at 3.62, 2 at 3.87 and 2 at 3.89 Å)", "Ir": "1 Ga at 2.48 Å, 6 La (5 at 2.94 to 2.96 and 1 at 3.35 Å) and 2 Ir at 3.03 Å", "Ag": "3 Ga (2 at 2.69 and 1 at 2.93 Å) and 6 La at 3.26 to 3.59 Å", "Ga": "1 Ir at 2.48 Å, 3 Ag (2 at 2.69 and 1 at 2.93 Å), 6 La at 3.25 to 3.56 Å and 2 Ga at 3.38 Å"}, "lowest_mixture_of_other_formulas": [{"formula": "LaAgGa", "space_group": "Imm2", "share_of_atoms": 0.4, "formation_energy_eV_per_atom": -0.565, "structure_is_by_analogy": true}, {"formula": "La2Ir2Ga", "space_group": "C2/c", "share_of_atoms": 0.333, "formation_energy_eV_per_atom": -0.852, "structure_is_from": "Alexandria"}, {"formula": "La2IrAg", "space_group": "P2_1/m", "share_of_atoms": 0.267, "formation_energy_eV_per_atom": -0.613, "structure_is_by_analogy": true}], "energy_above_that_mixture_meV_per_atom": 75}, "notes_on_the_results": {"notes": ["No lower state came from starting with parallel or opposed spins."]}, "run_times": {"relaxation_and_ground_state": ["The learned potential PET-MAD, first guess at the structure, which DFT may not use (10 atoms): 9 s on 4 vCPUs (AMD EPYC).", "r²SCAN single point, 2 runs (10 atoms): 17 s (36 k-points, spin-polarised) and 23 s (140 k-points, light settings) on 4 vCPUs (AMD EPYC).", "r²SCAN single point, 9 runs: from 10 s (10 atoms, 140 k-points, spin-polarised, light settings) to 20 s (20 atoms, 70 k-points, spin-polarised, light settings) on 16 vCPUs (AMD EPYC), summing to 2.1 min.", "r²SCAN relaxation (10 atoms, 144 k-points, 7 steps): 19 s on 16 vCPUs (AMD EPYC).", "r²SCAN single point with band energies (10 atoms, 200 k-points, bands at 265 k-points): 18 s on 16 vCPUs (AMD EPYC).", "r²SCAN single point with density of states (10 atoms, 80 k-points, 640-point k-mesh for the density of states): 9 s on 16 vCPUs (AMD EPYC).", "r²SCAN+SOC single point with density of states (10 atoms, 80 k-points, 640-point k-mesh for the density of states): 50 s on 16 vCPUs (AMD EPYC).", "Together these used 63 vCPU-minutes."]}}